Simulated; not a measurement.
{"property": "XPS core-level shifts at a defect", "host": "monoclinic ZrO₂", "formula": "ZrO2", "space_group": "P2_1/c", "defect": "Ag on a site of Zr", "symbol": "Ag_Zr(+1)", "charge": 1, "method": "Every value is calculated by DFT, and not measured, in the plane-wave PAW program VASP 6.6.1. The cell has 144 sites, on a lattice from r²SCAN in our DFT code, with one mean-value k-point, a cutoff of 410 eV and the PAW files Ag, O and Zr_sv. The start is the lowest state of this charge in an earlier search of many sites, shapes and spins, in r²SCAN and HSE06. Its relaxation is in the meta-GGA r²SCAN, as a closed shell. That state's bonds, charges and core levels are used to choose at most three atoms, within 5.5 Å of the defect. On that structure, r²SCAN, the screened hybrid HSE06 and the GGA PBEsol give each one's binding energy as the difference of two total energies (ΔSCF), without and with a whole core hole. Its electron leaves the cell, the valence electrons relax, and the atoms and the other core electrons are held. The hole has no spin, and there is no spin–orbit coupling. Such an energy holds a constant of the PAW file, so only its shift is given, from a reference in the same supercell. Our own code aligns each cell with the perfect one by its far atoms' core levels, and takes out the potential of a charged defect's images, as Kumagai and Oba's point charges (Phys. Rev. B 89, 195205) in the crystal's calculated static permittivity. Bader charges are from critic2, with the smooth valence density summed in the whole density's basins, so they can differ from all-electron ones. The warm-ups start from neutral atoms' density, which in a charged cell draws a harmless warning from VASP's mixer (BRMIX).", "definitions": "A positive shift is to a higher binding energy. It's that between two peaks of one sample, with one Fermi level, in the limit of few defects. A defect that moves the Fermi level also moves all the peaks together, which isn't counted. A charged defect's own potential is counted, with no screening by free carriers or by a nearby defect of the other sign. The initial-state part is from the Kohn–Sham core level in the ground state, and the screening part is the rest, which is negative where the electrons screen the hole better than at the reference. The final state is the one that an SCF with a closed shell reached, and there are no satellites, widths or intensities. Few atoms lie beside a dilute defect, so a shift doesn't show that its peak could be seen. A small v is a vacancy.", "lab_check": "This method missed its lab check, whose mark was a mean miss of 25%. On 36 shifts of a host's atom with one or two known bonds changed, r²SCAN's mean miss was 0.63 eV, or 56% of the measured shifts' mean size (59% in HSE06 and 52% in PBEsol). Of the 34 that were measured at 0.3 eV or more, it gave 33 the right sign and 1 almost no shift, but it gave the smaller shift of Si–H in silicon the wrong sign. All are lines of O, C, Si, Ge or As, so no metal's line was checked, and none was measured at a lone defect in a bulk crystal. They are of the same bond at a surface, at an interface or in a film, where its strain, screening and charge differ. Our shift was too large in 13 of the 14 where our defect was charged (mostly O–H), and too small in 15 of the 22 where it was neutral. On 6 shifts between two forms of a guest, mostly in heavily doped or implanted samples, r²SCAN's mean miss was 2.55 eV (89%), with every sign right. Most of that miss is from two shifts in SiO₂ between forms of opposite charge, which it made about 2.5 times too large.", "known_error": "In our tests in r²SCAN, a cell about twice as large moved 35 shifts at 16 charged defects by a mean 0.02 eV (1.5% of their mean size) and at most 0.08, and 12 shifts at 6 neutral ones by a mean 0.04 eV (6%) and at most 0.15, at a deep defect in silicon. A cutoff of 600 eV with harder PAW files for the light elements moved 20 shifts by a mean 0.01 eV (0.7%). Like atoms' core levels in the perfect cells differ by up to 0.04 eV, and mostly by under 0.01, so a shift of under 0.1 eV means little. Searching 47 defects again, with three times the random moves, found a state that was over 0.1 eV lower at 5 of their 154 stable charges (3%), all in oxides.", "notes": ["In the search for starts, the same atoms had a lower state as another defect, so this one is metastable.", "In the search for starts, another spin was too close to this closed shell to tell which is lower."], "lines": [{"line": "Ag 3d", "atom": "Ag1", "which": "the defect's own Ag", "neighbours_in_r²SCAN": "6 O at 1.98 to 2.14 Å", "Bader_charge_in_r²SCAN_e": 1.47, "against": "the line of Ag_Zr(-3) in the same crystal", "no_value": {"r²SCAN": "With the core hole, a level was partly filled."}}, {"line": "O 1s", "atom": "O3", "which": "the O whose bonds the defect changes most, or one of several such, which is on or near a site of its own, 2.0 Å from the nearest part of the defect", "neighbours_in_r²SCAN": "1 Ag at 2.00 Å and 2 Zr at 2.11 to 2.14 Å", "Bader_charge_in_r²SCAN_e": -1.01, "against": "the line of O on the same kind of site in the perfect crystal", "no_value": {"r²SCAN": "With the core hole, the far atoms feel about half of the usual charge or less, by a rough test of ours. So unless a filled defect level is only polarised, the valence band may have given the defect much of an electron, leaving a hole spread over the cell, whose energy this cell can't give."}}, {"line": "O 1s", "atom": "O8", "which": "of the O at and around the defect, the one with the largest negative initial-state shift, which is on or near a site of its own, 2.8 Å from the nearest part of the defect", "neighbours_in_r²SCAN": "3 Zr at 2.07 to 2.14 Å", "Bader_charge_in_r²SCAN_e": -1.29, "against": "the line of O on the same kind of site in the perfect crystal", "shift_eV": {"r²SCAN": -0.47, "HSE06": -0.49, "PBEsol": -0.46}, "shift_from_the_mean_line_of_all_its_sites_eV": {"r²SCAN": -0.25, "HSE06": -0.24, "PBEsol": -0.24}, "agreement_between_methods": "The three methods agree on the sign. They span 0.03 eV, or 6% of their mean size.", "parts_in_r²SCAN_eV": {"initial_state": -0.41, "screening": -0.06}, "alignment_and_images_included_in_r²SCAN_eV": 0.1, "reference_sites_in_r²SCAN": [{"is_this_atom's": true, "share": 0.5, "neighbours": "4 Zr at 2.15 to 2.27 Å", "Bader_charge_e": -1.36, "shift_from_the_mean_eV": 0.22}, {"share": 0.5, "neighbours": "3 Zr at 2.05 to 2.16 Å", "Bader_charge_e": -1.3, "shift_from_the_mean_eV": -0.22}]}], "structure_in_r²SCAN": {"shape": "One Ag lies on a 7-fold site of Zr, with 6 O at 1.98 to 2.14 Å.", "largest_force_eV_per_Å": 0.04, "triplet_above_the_closed_shell_at_this_structure_and_k_point_eV": 0.75, "nearest_and_most_shifted_atoms": {"columns": "atom, x, y and z (Å from the defect's middle), Bader charge (e), and initial-state shift (eV; Ag 3d, O 1s and Zr 3d) from its own site in the perfect crystal, or for one of the defect's own atoms from its reference", "rows": ["Ag1 0.000 0.000 0.000 +1.47 +8.64", "O2 -1.727 0.965 -0.076 -1.02 +1.35", "O3 -0.709 -0.806 -1.684 -1.01 +1.59", "O4 -1.007 -1.524 0.931 -1.04 +1.06", "O5 1.107 1.438 -0.982 -1.14 +1.09", "O6 1.609 -1.175 -0.694 -1.15 +0.89", "O7 0.758 1.221 1.588 -1.14 +0.76", "O8 1.384 -1.334 2.060 -1.29 -0.41", "Zr9 -2.478 0.347 -2.019 +2.66 +0.20", "Zr10 0.550 -2.342 -2.391 +2.67 +0.27", "Zr11 2.779 0.322 -1.983 +2.66 +0.20", "Zr12 2.322 2.469 0.667 +2.67 +0.14", "O13 -1.206 1.797 -2.708 -1.30 +0.19", "Zr14 2.316 -2.711 0.708 +2.68 +0.08", "Zr15 -0.284 -2.245 2.881 +2.66 -0.04", "O16 3.523 1.016 -0.103 -1.30 +0.21", "O17 -3.943 1.466 -0.969 -1.32 +0.41"]}, "references": {"Ag_Zr(-3)": "One Ag lies on a 7-fold site of Zr, with 7 O at 2.26 to 2.52 Å."}, "primitive_cell_Å": ["5.1534 0.0000 -0.0098", "0.0000 5.2249 0.0000", "-0.8617 0.0000 5.2606"], "supercell_matrix": [[-1, -2, -1], [1, -2, 1], [-2, 1, 1]], "nearest_image_Å": 12.5}, "run_times": ["r²SCAN relaxation in VASP, with core levels and a triplet's single point, 2 runs (144 atoms): 831 to 1,768 s each on 16 vCPUs (AMD EPYC).", "r²SCAN relaxation of the perfect cell in VASP, with core levels and Bader charges (144 atoms): 405 s on 16 vCPUs (AMD EPYC).", "r²SCAN single point in VASP, and its Bader charges in critic2, 3 runs (144 atoms): 280 to 362 s each on 16 vCPUs (AMD EPYC, Intel Xeon).", "r²SCAN single points without a core hole and with each, in VASP, from a semilocal warm-up, 3 runs (144 atoms): 396 to 2,544 s each on 16 vCPUs (AMD EPYC).", "HSE06 single point without a core hole, in VASP, from a semilocal warm-up, 2 runs (144 atoms): 952 to 1,351 s each on 16 vCPUs (AMD EPYC).", "HSE06 single point with a core hole, in VASP, from a semilocal warm-up, 3 runs (144 atoms): 1,145 to 1,364 s each on 16 vCPUs (AMD EPYC, Intel Xeon).", "PBEsol single points without a core hole and with each, in VASP, from a semilocal warm-up, 2 runs (144 atoms): 523 to 865 s each on 16 vCPUs (AMD EPYC).", "PBEsol single point without a core hole, in VASP, from a semilocal warm-up (144 atoms): 140 s on 16 vCPUs (AMD EPYC)."]}